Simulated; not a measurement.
{"formula": "Cu3PSe2S2", "space_group": "Pmn2_1", "property": "point defect", "of": {"defect": "interstitial H"}, "method": {"name": "r²SCAN supercell at one k-point, searched from several starting structures in PBEsol, corrected for its size, and set against HSE06's band edges", "program": "VASP 6.6.1, with our DFT code for the band edges and the permittivity, and pydefect 0.10.1 for the correction", "known_error": "Hydrogen's levels were 0.07 eV from measured ones on average in eight semiconductors; formation energies were 0.5 eV off for Schottky and Frenkel pairs, nearly all in halides, and a like calculation of neutral oxygen vacancies was 0.8 eV off."}, "notes": ["Charges from +1 to −1 were calculated, in a supercell of 64 atoms whose images lie 11.6 Å apart. There, at one mean-value k-point, away from Γ, VASP relaxed twelve defect structures with PBEsol, and then, with r²SCAN, the best at each charge that the defect held. A relaxation stops, often at its first step in the second functional, once it is predicted to gain under 4 meV more in the first or 8 meV in the second, and that gain is counted. One that runs out of steps may have up to 50 meV left. The size correction (after Kumagai and Oba) uses a static permittivity of 11.4 to 11.8 by axis.", "H₂ is taken as no richer than at 1000 K and 1 bar, and all else is at 0 K. Steam and hydrogen's other gaseous compounds are counted only as solids at 0 K, so in a crystal that hydrogen reduces easily the true formation energy is higher.", "Only its likeliest places were calculated, so a lower one may have been missed. Only the nearest neighbours are listed, so longer bonds may be left out.", "The remaining notes are on the crystal's structure and ground state.", "r²SCAN puts Cu's and Ag's filled d levels too high, so such a compound's gap is typically 0.6 to 1.1 eV too narrow, and can close."], "structure": {"cell": {"a": 7.371, "b": 6.509, "c": 6.238}, "sites": [["Cu", "2a", 0, 0.1721, 0], ["Cu", "4b", 0.2476, 0.3406, 0.4621], ["P", "2a", 0, 0.8188, 0.492], ["Se", "2a", 0, 0.1435, 0.6127], ["Se", "2a", 0, 0.8241, 0.1311], ["S", "4b", 0.2348, 0.6623, 0.6016]], "relaxed_in": "r²SCAN", "starting_structure": "a calculated one from the Materials Project"}, "values": {"host_band_gap_eV": 1.57, "stable_charges": [1, -1], "transition_levels": [{"charges": "+1/-1", "above_valence_band_eV": 0.71, "below_conduction_band_eV": 0.87}], "formation_energy_with_fermi_level_at_valence_band_top_eV": {"+1": 1.08, "0": 2.1, "-1": 2.49}, "formation_energy_with_fermi_level_in_mid_gap_eV": 1.71, "growth_for_these_energies": {"favours_the_defect": "most", "chemical_potentials_from_elements_at_0_K_eV": {"H": -0.71}, "in_equilibrium_with": ["H₂ gas at 1000 K and 1 bar"]}, "capture_of_a_carrier": {"charge_before": 0, "captures": "hole", "zero_phonon_line_eV": 1.02, "relaxation_energy_eV": 0.31, "mean_phonon_energy_meV": 21, "huang_rhys_factor": 15.0, "classical_barrier_to_nonradiative_capture_eV": 0.4, "emission_peak_if_radiative_eV": 0.71, "emission_width_at_300_K_eV": 0.31}}, "ground_state": {"method": "r²SCAN", "program": "our DFT code", "energy_above_hull_meV_per_atom": 19, "magnetic_order": "none"}, "notes_on_the_results": {"notes": ["Aligned by the mean electrostatic potential, HSE06's valence-band top lies 0.56 eV below r²SCAN's, and its conduction-band bottom 0.20 eV above r²SCAN's, whose gap is 0.81 eV with the supercell's settings. Unless it is said below, a deep level stays put while those edges move, so its depth changes by that edge's shift.", "The level (+1/−1) takes more than one electron at once (negative U), and there the charge 0 lies 0.31 eV higher.", "At a charge of +1, it has 1 S at 1.37 Å, and one Cu atom has moved 0.9 Å away from it. At a charge of −1, it has 1 P at 1.43 Å.", "At a charge of 0 the defect can capture a hole from the valence-band top, which frees 1.02 eV. The atoms then move, by 4.4 amu^½ Å in mass-weighted distance, and give 0.31 eV to phonons, so the emission peaks at 0.71 eV. By the forces that set off that motion, the phonons' mean energy is 21 meV, and so the Huang–Rhys factor is 15. That makes the band 0.19 eV wide at half its height in the cold, and 0.31 eV at 300 K. The two states' parabolas cross 0.40 eV up, which is the classical barrier to capture without light. Any error in HSE06's gap passes into these energies. This capture is at the level (+1/0), 1.02 eV above the valence-band top and 0.55 eV below the conduction-band bottom. That isn't among the levels above, since the state at a charge of 0 misses being stable by 0.31 eV where it comes nearest. In that state, with one unpaired electron and 46% of the atoms' spin on one S and one P, it has 1 S at 1.38 Å, and one Cu atom has moved 0.9 Å away from it. Stiff modes rule the phonons' mean energy, so the Huang–Rhys factor is a lower bound. In our tests in GaN, this method's emission peaks were 0.15 to 0.9 eV too low."]}, "run_times": {"this_property": ["Our DFT code, r²SCAN single point (16 atoms, 36 k-points): 16 s on 4 vCPUs (Intel Xeon Platinum 8488C).", "Our DFT code, HSE06 single point with band energies (16 atoms, 54 k-points, bands at 3 k-points): 4.8 min on 16 vCPUs (Intel Xeon).", "Our DFT code, r²SCAN single point with band energies (16 atoms, 64 k-points, bands at 4 k-points): 5 s on 16 vCPUs (AMD EPYC).", "Our DFT code, r²SCAN DFPT Γ-point phonons, permittivity and Born charges with their ground state (16 atoms, 96 k-points, 504-point k-mesh for the density and further k-points of its own for the field's response): 4.5 min on 16 vCPUs (AMD EPYC).", "pydefect, finite-size charge corrections, 14 runs: 2 to 4 s each on 4 vCPUs, summing to 33 s.", "Its runs, timed or not, include those on the perfect crystal, and any on an element, but not those behind its hull of competing phases."]}}